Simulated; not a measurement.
{"defect": "interstitial Cl", "stack": "amorphous HfO₂ between TiN(001) electrodes", "series": ["Interstitial Cl, in a stack of amorphous HfO₂ between TiN(001) electrodes, by its depth", "Interstitials at interface 1, in a stack of amorphous HfO₂ between TiN(001) electrodes, by the element", "Interstitial Cl at the interface, for amorphous HfO₂ between electrodes, by the electrode"], "model": "The clean cell has 289 atoms and an area of 116 Å², with sides of 10.8 and 10.8 Å. It repeats the electrode and the oxide with no vacuum, so it's a shorted capacitor with two interfaces, whose outer planes of metal are 18.8 Å apart. The electrode is 5 atomic planes of rock-salt TiN(001). It has r²SCAN's lattice. The oxide has its exact formula, with no further oxygen for the electrode. So thin a glass lies partly in layers along the electrodes. The learned potential PET-MAD melted the oxide and cooled it over 19 ps to its bulk's density, with springs that kept the electrode whole and the layers from mixing. r²SCAN took the lowest of 3 such stacks, tried 14 local disturbances on it (none of the last round lowered it by over 0.06 eV), and relaxed its atoms and period. It is one model, and a real interface has many structures. A barrier comes from a straight line through the oxide's inner potentials, extended towards the metal, though in a glass they can bend. ", "method": "Plane-wave PAW DFT, with waves that fade out about a cutoff of 510 eV and end at 561, a shifted 2×2×1 k-mesh and 0.2 eV of Gaussian smearing, extrapolated to none. The meta-GGA r²SCAN relaxed all the atoms. The screened hybrid HSE06, the meta-GGA LAK and the GGA PBEsol are single points on its structures. Each functional's last run had a search for lower electronic states, and a free spin unless a note says otherwise. A hybrid gives the oxide the widest gap of these, and is the least suited to the metal. The learned potential PET-MAD tried it in 14 voids of this region, and relaxed 29 more starts around the best. r²SCAN relaxed 5 of the resulting forms. Before r²SCAN's lowest form was chosen, another learned potential relaxed 64 distortions of the best so far, which gave no new form to try. The lattice is the clean stack's. Every formation energy includes r²SCAN's step to a 4×4×1 mesh, which is −0.03 eV. The oxide's band edges are its bulk's in the same functional, lined up by the potential at its inner atoms. A glass's lie in the tails of its bands. The cell is neutral, so any charge on the defect comes from the electrodes, whose Fermi level sets it. Every value is for this cell's 8.6 × 10¹³ defects per cm², with no correction to a lone defect. Inside the oxide that density favours smaller charges, lowers a positive defect's levels and raises a negative one's. No value has vibrations or temperature.", "known_errors": "Against 10 measured barriers for electrons, in stacks with stoichiometric interfaces, HSE06 was 1.34 eV off on average (42% of their size), mostly too low. That failed our check, as it did no better between like cases than predicting no change. Against 8 measured barriers for electrons, in stacks with oxidised interfaces, HSE06 was 0.80 eV off on average (25% of their size), mostly too low. That failed our check, as it did no better between like cases than predicting no change. A defect's shift of the barrier had the measured sign in 9 of 9 cases in HSE06, as a median over sites, though 7 of those medians were under 0.1 eV. No formation energy or size of a shift was checked. Where this model's barriers differ from a real gate's, a defect inside the oxide can take another charge there, and its energy differs by about its charge times that. In r²SCAN, doubling the cell's area (at one k-point) lowered the formation energies of charged defects inside the oxide by 0.07 to 0.21 eV in HfO₂ (four cases, averaging 3.5% of their mean size) and by 0.4 to 0.5 eV in SiO₂ (three, 23%). It moved two in amorphous Al₂O₃ by −0.1 and +0.7 eV, the second of which had rebuilt the small cell's glass, and two at an interface by up to 0.06 eV. A harder search, from other random starts, agreed within 0.02 eV in 22 of 23 sampled cases, and lowered one O vacancy in a glass by 1.4 eV (23%). Both used only PET-MAD. Further starts from another learned potential lowered 5 of 50 cases by over 0.1 eV, by a median of 0.4 eV (19%) and up to 4.8, and the method says whether this case had those. No search annealed, so a lower form can still be missed, above all in a glass.", "notes": ["In r²SCAN the bonding also changed over 5 Å from the defect (O223–Hf224), which is particular to this model, and the bands' shifts include that dipole. Atoms there moved by up to 2.3 Å, so in another cell the energy could differ by half an eV or more."], "conventions": "A formation energy exchanges atoms with Cl₂ molecules. Edges and peaks count from the Fermi level, and the near atoms' places from the defect, with z rising through the oxide from interface 1 to 2. The barrier runs from the Fermi level to the oxide's conduction edge. The bands' shift fades towards a far electrode because the two are shorted. The barrier's shift follows that of the bands back to the nearer interface, and a positive one raises the electrode's effective work function. A peak is one in the density of Kohn–Sham states on the oxide's atoms near the defect, between −5 and +2.8 eV, and isn't a charge transition level. An orbital of both spins that lay wholly on those atoms would count as two states.", "formation_energy_eV": {"HSE06": -0.55, "LAK": -0.56, "r²SCAN": -0.78, "PBEsol": -0.77}, "electron_barrier_of_the_clean_interface_eV": {"HSE06": 1.32, "LAK": 1.04, "r²SCAN": 1.04, "PBEsol": 0.93}, "shift_of_that_barrier_eV": {"HSE06": 0.07, "LAK": 0.08, "r²SCAN": 0.07, "PBEsol": 0.07}, "agreement_of_the_functionals": {"formation_energy": "the same sign in all, with a spread of 0.23 eV, or 35% of its mean size", "shift_of_the_barrier": "the same sign in all, with a spread of 0.01 eV, or 14% of its mean size"}, "relaxed_structure": {"r²SCAN": {"bonds_angstrom": {"Cl290": {"Ti116": 2.44, "Hf234": 2.48, "Hf281": 2.81, "Hf258": 3.17}}, "new_bonds_between_host_atoms_angstrom": {"Ti129–O216": 2.09, "O186–Hf275": 2.01, "O216–Hf229": 2.18, "O216–Hf243": 2.21, "O223–Hf224": 2.55}, "broken_bonds_angstrom": {"Ti116–O216": 3.73, "Ti129–O186": 4.24, "O186–Hf234": 3.86, "O216–Hf281": 5.33}, "largest_move_of_a_host_atom_angstrom": {"within 5 Å": 3.19, "beyond": 2.34}, "near_atoms_angstrom": {"Cl290": [0.0, 0.0, 0.0], "Ti116": [-0.04, -0.37, -2.41], "Hf234": [0.36, -2.38, 0.56], "O200": [-1.2, -1.31, 2.07], "Hf281": [-2.64, -0.66, 0.68], "N106": [-0.46, 1.65, -2.34], "O150": [-2.65, 1.15, -0.22], "O158": [-0.76, 1.51, 2.41], "O184": [1.72, 2.41, -0.12], "O220": [1.34, -1.58, 2.15], "N122": [2.02, 0.01, -2.34], "Hf258": [0.6, 2.71, 1.52], "N112": [-2.14, -0.87, -2.2], "O216": [2.38, -2.18, -0.23], "N111": [0.36, -2.47, -2.2], "O148": [1.94, 1.21, 2.42], "Hf205": [0.54, 0.02, 3.3]}}}, "other_minima_without_the_electronic_search": {"r²SCAN": [{"eV_higher": 1.33, "bonded_to": "two Hf and one Ti"}]}, "electrons": {"HSE06": {"oxide_edges_nearest_the_defect_in_the_clean_stack_eV": {"valence": -4.24, "conduction": 1.31}, "those_edges_as_the_layer_of_defects_shifts_them_eV": {"valence": -4.21, "conduction": 1.35}, "peaks_that_it_adds_in_that_gap": "none found", "bader_electrons_gained_by_the_electrode": -0.43, "bader_charges": {"Cl290": -0.71, "Ti116": 1.88, "Hf234": 2.69, "Hf281": 2.72, "Hf258": 2.74}, "their_changes_from_the_clean_stack": {"Ti116": -0.14, "Hf234": -0.02, "Hf281": -0.04, "Hf258": -0.01}, "spin_on_the_near_atoms_muB": 0.0, "shift_of_the_oxide's_bands_eV_by_distance_from_that_interface": {"5 Å": 0.03, "7 Å": 0.06, "10 Å": 0.04, "12 Å": 0.03, "14 Å": 0.02}}, "LAK": {"oxide_edges_nearest_the_defect_in_the_clean_stack_eV": {"valence": -3.55, "conduction": 1.03}, "those_edges_as_the_layer_of_defects_shifts_them_eV": {"valence": -3.51, "conduction": 1.08}, "peaks_that_it_adds_in_that_gap": [{"eV": 1.02, "state": "empty", "states_on_the_near_atoms": 0.7, "mostly_on": ["Hf234", "Cl290", "O216"]}], "bader_electrons_gained_by_the_electrode": -0.45, "bader_charges": {"Cl290": -0.73, "Ti116": 1.91, "Hf234": 2.7, "Hf281": 2.71, "Hf258": 2.73}, "their_changes_from_the_clean_stack": {"Ti116": -0.13, "Hf234": -0.02, "Hf281": -0.04, "Hf258": -0.01}, "spin_on_the_near_atoms_muB": 0.0, "shift_of_the_oxide's_bands_eV_by_distance_from_that_interface": {"5 Å": 0.04, "7 Å": 0.07, "10 Å": 0.05, "12 Å": 0.04, "14 Å": 0.02}}, "r²SCAN": {"oxide_edges_nearest_the_defect_in_the_clean_stack_eV": {"valence": -3.41, "conduction": 1.04}, "those_edges_as_the_layer_of_defects_shifts_them_eV": {"valence": -3.36, "conduction": 1.08}, "peaks_that_it_adds_in_that_gap": [{"eV": 0.99, "state": "empty", "states_on_the_near_atoms": 0.7, "mostly_on": ["Hf234", "Cl290", "O216"]}], "bader_electrons_gained_by_the_electrode": -0.42, "bader_charges": {"Cl290": -0.7, "Ti116": 1.84, "Hf234": 2.64, "Hf281": 2.67, "Hf258": 2.69}, "their_changes_from_the_clean_stack": {"Ti116": -0.13, "Hf234": -0.02, "Hf281": -0.04, "Hf258": -0.01}, "spin_on_the_near_atoms_muB": 0.0, "shift_of_the_oxide's_bands_eV_by_distance_from_that_interface": {"5 Å": 0.04, "7 Å": 0.06, "10 Å": 0.05, "12 Å": 0.04, "14 Å": 0.02}}, "PBEsol": {"oxide_edges_nearest_the_defect_in_the_clean_stack_eV": {"valence": -2.97, "conduction": 0.92}, "those_edges_as_the_layer_of_defects_shifts_them_eV": {"valence": -2.93, "conduction": 0.96}, "peaks_that_it_adds_in_that_gap": [{"eV": 0.89, "state": "empty", "states_on_the_near_atoms": 0.6, "mostly_on": ["Hf234", "Cl290", "O216"]}], "bader_electrons_gained_by_the_electrode": -0.4, "bader_charges": {"Cl290": -0.67, "Ti116": 1.74, "Hf234": 2.52, "Hf281": 2.55, "Hf258": 2.58}, "their_changes_from_the_clean_stack": {"Ti116": -0.13, "Hf234": -0.03, "Hf281": -0.04, "Hf258": -0.01}, "spin_on_the_near_atoms_muB": 0.0, "shift_of_the_oxide's_bands_eV_by_distance_from_that_interface": {"5 Å": 0.04, "7 Å": 0.06, "10 Å": 0.04, "12 Å": 0.03, "14 Å": 0.02}}}, "run_times": ["survey of an interstitial's places with the learned potential PET-MAD (290 atoms): 215 s on 16 vCPUs (AMD EPYC).", "search of the defect's forms with the learned potential PET-MAD (290 atoms): 364 s on 16 vCPUs (Intel Xeon).", "relaxation with r²SCAN, 7 runs (289 to 290 atoms): 139 to 1,120 s each on 16 vCPUs (AMD EPYC, AMD EPYC 9755, AMD EPYC 9R45, Intel Xeon 6975P-C).", "single point with r²SCAN, 4 runs (289 to 290 atoms): 343 to 3,565 s each on 32 vCPUs (AMD EPYC, AMD EPYC 9755, Intel Xeon).", "relaxations with a learned potential, and not DFT (290 atoms): 9 s on one shared H100.", "single point with HSE06 (289 atoms): 304 s on one H200.", "run in the DFT code that needed a larger machine (290 atoms): 3,290 s on 60 vCPUs (Intel Xeon).", "single point with HSE06 (290 atoms): 392 s on one H100.", "single point with LAK, 2 runs (289 to 290 atoms): 721 to 2,209 s each on 32 vCPUs (AMD EPYC, AMD EPYC 9755).", "single point with PBEsol, 2 runs (289 to 290 atoms): 436 to 1,269 s each on 32 vCPUs (AMD EPYC, AMD EPYC 9755)."]}